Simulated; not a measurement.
{"formula": "Ag4Au4Al", "space_group": "I4/mmm", "property": "electric field gradients and quadrupole couplings", "method": {"name": "r²SCAN", "program": "dft", "known_error": "These runs use's own PAW data, which differ from the ground state's."}, "notes": ["The gradients are for atoms at rest. Vzz is the tensor's principal value of largest size. A coupling is the size of eQVzz/h, for the isotope's tabulated quadrupole moment Q (Stone, IAEA, INDC(NDS)-0833, 2021).", "Spin–orbit coupling is left out, which can move the gradients at and beside Au. In our tests it moved some heavy elements' by next to nothing, and Bi's in Bi₂Se₃ by over half."], "caution": "Some of these results are doubtful; see the notes after them.", "values": {"sites": {"Ag": {"Vzz_1e21_V_per_m2": 0.94, "asymmetry": 0.7}, "Au": {"Vzz_1e21_V_per_m2": 6.31, "asymmetry": 0.99, "isotope": "197Au", "quadrupole_coupling_size_MHz": 83.5, "highest_NQR_line_MHz": 48.1}, "Al": {"Vzz_1e21_V_per_m2": null}}}, "structure": {"cell": {"a": 9.079, "c": 3.73}, "sites": [["Ag", "8i", 0.3346, 0, 0], ["Au", "8h", 0.3394, 0.3394, 0], ["Al", "2a", 0, 0, 0]], "relaxed_in": "r²SCAN", "starting_structure": "a calculated one from the Alexandria database"}, "ground_state": {"method": "r²SCAN", "program": "dft", "energy_above_hull_meV_per_atom": 37, "magnetic_order": "none"}, "notes_on_the_results": {"notes": ["In 10²¹ V/m², Vzz comes out as −0.09 (asymmetry 0.00) at Al. That isn't given as a value, since it changes much with the k-points.", "By Löwdin's projections in the DFT code, Au's d orbitals hold 9.74 electrons, and dxy + dx²−y² − (dxz + dyz)/2 − dz² is +0.01, with z along the axis of Vzz. These counts move charge from anions to cations, so they compare only between sites with like neighbours, and to about 0.03 electron. A positive imbalance makes Vzz more positive, but uneven p orbitals, which aren't counted, often outweigh it.", "The gradient at Au is less sure than the known error says. Those of linear gold(I) were 11 to 38% too small, and those of square-planar gold(III) up to 1.9 mm/s off, most of all where the measured one is near zero.", "At Ag, a coarser mesh of k-points may change the gradient by up to a quarter, or by 0.04 × 10²¹ V/m² where it is small.", "Where the asymmetry is near 1, Vzz's sign and axis say little."]}, "run_times": {"this_property": ["r²SCAN single point with electric field gradients (9 atoms, 3,000 k-points): 74 s on 4 vCPUs (Intel Xeon).", "r²SCAN single point with electric field gradients on a coarser k-mesh as a check (9 atoms, 1,296 k-points): 38 s on 4 vCPUs (Intel Xeon).", "r²SCAN single point (9 atoms, 648 k-points): 31 s on 4 vCPUs (AMD EPYC).", "Together these used 9.5 vCPU-minutes."]}}